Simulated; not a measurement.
{"formula": "Pt2Si", "space_group": "P-62m", "property": "surface energy and work function", "of": {"face": "(1 1 -2 1)", "terminations": ["2 Si, with 2 Pt at 0.29 Å beneath it as cut", "Si, with Pt at 0.13 Å beneath it as cut"]}, "method": {"name": "r²SCAN on a slab", "program": "dft", "known_error": "In our r²SCAN tests, work functions were 0.2 eV too low on average and up to 0.7 (37 faces of 16 crystals), and five elements' mean surface energies within 21% of measurement; compounds' are untested."}, "notes": ["The surface stress is rough: in our test on one face of a metal, it went from 0.8 to 1.9 N/m with the mesh and the thickness.", "The cut breaks 22.1 Pt–Si (2.36 to 2.71 Å) and 16.6 Pt–Pt (2.85 to 2.86 Å) bonds per nm², for the two new faces together.", "The slab's two sides differ, so its energy and stress are their means, and any pair of numbers is in the order of the terminations.", "The slab is bare and stoichiometric. A learned potential (PET-OMat) chose its cut and starting positions, from which r²SCAN relaxed it, with its middle held. A reconstruction may have been missed, and no other thickness was tried.", "The values leave out spin–orbit coupling.", "The remaining notes are on the crystal's structure and ground state.", "A real form can lie above another if it is made at high pressure or temperature. DFT can also misrank two forms, as r²SCAN puts rutile above anatase, and hcp Co above bcc."], "values": {"mean_surface_energy_J_per_m2": 1.44, "work_function_eV": [5.3, 5.29], "mean_tensile_surface_stress_averaged_over_directions_N_per_m": 3.5, "outer_atoms_move_out_from_slab_middle_A": [{"Si": -0.32}, {"Si": -0.17}]}, "measured": ["Measured on Pt2Si (I4/mmm): work function 5.6 eV (approximate mid-value of reported values).", "Measured on Pt2Si (I4/mmm): work function 5.6 eV.", "Measured on SiPt2 (I4/mmm): work function 5.17 eV (photoemission in ultrahigh vacuum)."], "structure": {"cell": {"a": 6.473, "c": 3.612}, "sites": [["Pt", "3f", 0.3814, 0, 0], ["Pt", "3g", 0.7238, 0, 0.5], ["Si", "1a", 0, 0, 0], ["Si", "2d", "1/3", "2/3", 0.5]], "relaxed_in": "r²SCAN", "starting_structure": "a calculated one from the Materials Project", "slab": {"atoms": 45, "thickness_A": 12.1, "surface_cell": {"a": 7.41, "b": 7.41, "gamma": 98.3}}}, "ground_state": {"method": "r²SCAN", "program": "dft", "energy_above_hull_meV_per_atom": 122, "magnetic_order": "none"}, "notes_on_the_results": {"notes": ["The remaining notes are on the crystal's structure and ground state.", "The crystal lies 122 meV per atom above another structure of this formula, a measured one (COD 1539010) in space group I4/mmm."]}, "run_times": {"this_property": ["The learned potential PET-OMat, first guess at the structure, which DFT may not use (9 atoms): 7 s on 4 vCPUs (Intel Xeon).", "The learned potential PET-OMat, screening and relaxations of candidate slabs, 3 runs (at most 112 atoms): from 1.7 min (1 face) to 6.5 min (12 faces) on 16 vCPUs, summing to 9.9 min.", "r²SCAN relaxation in a fixed cell, 3 runs (cell with vacuum): from 46 s (45 atoms, 25 k-points, 6 steps) to 2.1 min (54 atoms, 24 k-points, 5 steps) on 16 vCPUs (AMD EPYC), summing to 3.8 min.", "r²SCAN single point, 3 runs: from 72 s (9 atoms, 1,620 k-points) to 6.5 min (9 atoms, 1,728 k-points) on 4 vCPUs, summing to 12 min.", "r²SCAN single point, 3 runs: from 40 s (18 atoms, 810 k-points) to 2.2 min (54 atoms, 45 k-points, cell with vacuum) on 16 vCPUs (AMD EPYC), summing to 4.0 min.", "Together these used 5.5 vCPU-hours.", "These runs were for 3 cuts of its faces together."]}}